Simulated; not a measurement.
{"formula": "Ba2ScO3F", "space_group": "I4mm", "property": "point defect", "of": {"defect": "Sc on Ba's site", "site": ["Ba", "2a", 0, 0, 0.275]}, "method": {"name": "HSE06 supercell at one k-point, with the atoms held where r²SCAN left them after a search in PBEsol, and corrected for its size", "program": "VASP 6.6.1, with our DFT code for the band gap and the permittivities, and pydefect 0.10.1 for the correction"}, "notes": ["Where Sc has a partly filled d or f shell, its levels are less sure, since its structures and spins come from semilocal functionals, and a hybrid too can misplace such a shell.", "Only the nearest neighbours are listed, so longer bonds may be left out.", "The remaining notes are on the crystal's structure and ground state.", "The gap in r²SCAN is typically 20 to 30% too narrow, by our tests."], "caution": "Some of these results are doubtful; see the notes after them.", "values": {"host_band_gap_eV": 5.04, "stable_charges": [1, 0], "transition_levels": [{"charges": "+1/0", "above_valence_band_eV": 4.13, "below_conduction_band_eV": 0.91}]}, "structure": {"cell": {"a": 4.148, "c": 13.523}, "sites": [["Ba", "2a", 0, 0, 0], ["Ba", "2a", 0, 0, 0.275], ["Sc", "2a", 0, 0, 0.6258], ["O", "2a", 0, 0, 0.4764], ["O", "4b", 0, 0.5, 0.1447], ["F", "2a", 0, 0, 0.8036]], "relaxed_in": "r²SCAN", "starting_structure": "a calculated one from the Materials Project"}, "ground_state": {"method": "r²SCAN", "program": "our DFT code", "energy_above_hull_meV_per_atom": 0, "magnetic_order": "none"}, "notes_on_the_results": {"notes": ["Charges from +1 to −3 were calculated, in a supercell of 63 atoms whose images lie 11.1 Å apart. There, at one mean-value k-point, away from Γ, VASP relaxed 22 defect structures with PBEsol, and then, with r²SCAN, the best at each charge that the defect held. A relaxation stops, often at its first step in the second functional, once it is predicted to gain under 4 meV more in the first or 8 meV in the second, and that gain is counted. One that runs out of steps may have up to 50 meV left. The size correction (after Kumagai and Oba) uses a static permittivity of 12 to 21 by axis. Of two sites it is on the one that is lowest at a charge of +1, by 0.57 eV in PBEsol. Its other charges were started only there, and on another site its levels may differ.", "VASP then ran HSE06 on two of the defect's structures and on the perfect cell, with the atoms held. Those are the states that were stable in r²SCAN or might become so, with any other spin that lay lowest in PBEsol but that neither of the two could hold, and the hybrid hasn't tested any other charge. The valence-band top is the perfect cell's highest level, moved by r²SCAN's step from its k-point to the true top, and the gap of 5.0 eV is HSE06's by our DFT code.", "As the Fermi level rises through the gap, the defect's charge goes from +1 to 0. (+1/0) lies 4.13 eV above the valence-band top and 0.91 eV below the conduction-band bottom. No negative state was found to be stable in the gap.", "Counting from the valence-band top, the study from r²SCAN's energies, in the same gap, has (+1/0) at 4.15 eV.", "At a charge of +1, it has 4 O at 2.06 Å, where Ba had 5 O at 2.72 Å and 4 F at 2.96 Å (of which 1 O is now 3.13 Å away and 4 F are now 3.35 Å away), and lies 0.6 Å off the site. At a charge of 0, with one unpaired electron and 77% of the atoms' spin on one Sc, it has 4 O at 2.10 Å, where Ba had 5 O at 2.72 Å and 4 F at 2.96 Å (of which 1 O is now 3.73 Å away and 4 F are now 3.42 Å away), and lies 0.8 Å off the site.", "HSE06 often makes so wide a gap too narrow, by a few tenths of an eV or, in the widest, by over 2 eV, so levels may lie further from one edge or both than is given, and one just inside the true gap may be missed.", "Another form of this crystal is 4 meV per atom lower, so this one may be unstable to a distortion that this supercell can't hold."], "on_the_method": {"known_error": "This sort of defect wasn't checked systematically, but donors' levels deeper than 0.1 eV were 0.3 eV from measured ones on average, and anion vacancies' 0.5 eV."}}, "run_times": {"this_property": ["Our DFT code, r²SCAN single point (7 atoms, 72 k-points): 5 s on 4 vCPUs (Intel Xeon).", "Our DFT code, HSE06 single point with band energies (7 atoms, 75 k-points, bands at 2 k-points): 17 s on 16 vCPUs (Intel Xeon).", "Our DFT code, r²SCAN single point with band energies (7 atoms, 147 k-points, bands at 4 k-points): 5 s on 4 vCPUs (Intel Xeon).", "Our DFT code, r²SCAN DFPT Γ-point phonons, permittivity and Born charges with their ground state (7 atoms, 72 k-points, further k-points of its own for the field's response): 31 s on 4 vCPUs (AMD EPYC).", "pydefect, finite-size charge corrections, 24 runs: 1 to 3 s each on 4 vCPUs, summing to 54 s.", "Its runs, timed or not, include those on the perfect crystal, and the semilocal search for the defect's structures."]}}